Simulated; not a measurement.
{"formula": "SrLaMnTaO6", "space_group": "Pc", "property": "altermagnetism and spin splitting", "method": {"name": "r²SCAN+U (U = 1.7 eV on Mn)", "program": "dft", "known_error": "Its classing of a given order agreed with a second analysis for all 137 antiferromagnets in our tests, so it is as sure as the calculated order and structure."}, "notes": ["These values belong to the calculated collinear order, which may well not be the real one, and another order would have others.", "The values leave out spin–orbit coupling.", "The remaining notes are on the crystal's structure and ground state.", "In our tests on oxides of divalent Mn or Ni, the gap in r²SCAN with a U was mostly too narrow, by up to 1.8 eV.", "r²SCAN+U can choose the wrong magnetic order, or give one to a crystal that really has none."], "structure": {"cell": {"a": 5.681, "b": 5.791, "c": 9.863, "beta": 125.13}, "sites": [["Sr", "2a", 0, 0.2137, 0], ["La", "2a", 0.4795, 0.2973, 0.4973], ["Mn", "2a", 0.2414, 0.2455, 0.7498], ["Ta", "2a", 0.7424, 0.2467, 0.2502], ["O", "2a", 0.0751, 0.0564, 0.2978], ["O", "2a", 0.4303, 0.4508, 0.2131], ["O", "2a", 0.5089, 0.038, 0.7021], ["O", "2a", 0.5799, 0.2793, 0.0124], ["O", "2a", 0.8865, 0.2251, 0.4894], ["O", "2a", 0.9933, 0.48, 0.7975]], "relaxed_in": "r²SCAN+U (U = 1.7 eV on Mn)", "starting_structure": "a calculated one from the Materials Project"}, "values": {"is_altermagnet": false, "largest_spin_moment_within_a_sphere_μB": 4.22, "best_other_order_less_best_altermagnet_meV_per_magnetic_atom": -2.0}, "ground_state": {"method": "r²SCAN+U", "program": "dft", "energy_above_hull_meV_per_atom": 0, "magnetic_order": "antiferromagnetic"}, "notes_on_the_results": {"notes": ["In the calculated order, spins are opposed in 1/3 of the Mn–Mn pairs at 5.69 Å and in half at 5.75 Å. The real crystal's pattern can be another.", "It isn't an altermagnet, since a translation takes one spin's atoms to the other's, which makes the two spins' bands the same at every k-point. Of the orders that were searched, the best altermagnet lies 2 meV per Mn higher. That compares the best order of each sort on the structure and k-points of the search's rougher runs, and so leaves out what each gains by relaxing."]}}